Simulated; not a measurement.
{"formula": "Zr9VO20", "space_group": "P1", "property": "effective masses", "method": {"name": "r²SCAN+U without spin–orbit coupling or phonons, as the bare bands' conductivity masses, averaged over each edge's carriers at 300 K", "program": "The DFT code and BoltzTraP2 26.3.1"}, "notes": ["A carrier's mass is the harmonic mean over directions.", "The distance to the next band is the least at one k-point, among the states within 0.1 eV of the edge.", "A density-of-states mass is that of one band with both spins which would hold as many carriers.", "The moments are held in their order, which a real crystal may have lost at 300 K. Another order, even of nearly the same energy, can halve or double a heavy mass.", "Values are capped at 50 mₑ. A heavier mass is only rough, and the interpolation's noise can make it far too light.", "The calculated cell is nearly 5 copies of a smaller one. That folds the bands, so the next band can be the same one, brought from another wavevector.", "These masses can depend strongly on the U, and with the same U two codes differed by a quarter in one of our tests. Real carriers in such a crystal may hop as small polarons, which are left out.", "The remaining notes are on the crystal's structure and ground state.", "r²SCAN+U can choose the wrong magnetic order, or give one to a crystal that really has none.", "A U can give moments to a compound with one d electron that really has none, as it does the metal SrVO₃, and VO₂, whose ions really pair."], "caution": "Some of these results are doubtful; see the notes after them.", "values": {"electron_mass_mₑ": 22, "electron_masses_by_direction_mₑ": {"at 5° from c": 15, "at 12° from the normal to the ac plane": 19, "at 12° from a": "over 50"}, "electron_density_of_states_mass_mₑ": 7.7, "effective_density_of_conduction_states_at_300_K_per_cm3": 5.4e+20, "distance_to_the_next_conduction_band_of_its_spin_eV": 0.63, "distance_to_the_conduction_bottom_of_the_other_spin_eV": 0.82, "hole_mass_mₑ": "over 50", "hole_masses_by_direction_mₑ": {"at 6° from b": 36, "at 9° from the normal to the ab plane": "over 50", "at 4° from the normal to the bc plane": "over 50"}, "hole_density_of_states_mass_mₑ": 13, "effective_density_of_valence_states_at_300_K_per_cm3": 1.2e+21, "distance_to_the_next_valence_band_of_its_spin_eV": 0.82, "distance_to_the_valence_top_of_the_other_spin_eV": 0.86}, "structure": {"cell": {"a": 6.427, "b": 6.939, "c": 8.3, "alpha": 80.92, "beta": 84.92, "gamma": 72.43}, "sites": [["Zr", "1a", 0, 0, 0], ["Zr", "1a", 0.0318, 0.4813, 0.9491], ["Zr", "1a", 0.2327, 0.2732, 0.5598], ["Zr", "1a", 0.3909, 0.594, 0.2152], ["Zr", "1a", 0.4432, 0.0791, 0.1481], ["Zr", "1a", 0.5786, 0.4105, 0.8057], ["Zr", "1a", 0.616, 0.8955, 0.7501], ["Zr", "1a", 0.7966, 0.1853, 0.4125], ["Zr", "1a", 0.8362, 0.6796, 0.3468], ["V", "1a", 0.1647, 0.7742, 0.6116], ["O", "1a", 0.0112, 0.8168, 0.8068], ["O", "1a", 0.0296, 0.6595, 0.1347], ["O", "1a", 0.1173, 0.0344, 0.4837], ["O", "1a", 0.1146, 0.2124, 0.1082], ["O", "1a", 0.1905, 0.6266, 0.431], ["O", "1a", 0.2198, 0.4663, 0.7364], ["O", "1a", 0.3006, 0.051, 0.7471], ["O", "1a", 0.3212, 0.8562, 0.054], ["O", "1a", 0.4003, 0.4161, 0.0213], ["O", "1a", 0.42, 0.2582, 0.34], ["O", "1a", 0.4631, 0.692, 0.6561], ["O", "1a", 0.5148, 0.8125, 0.3076], ["O", "1a", 0.596, 0.2236, 0.6202], ["O", "1a", 0.6412, 0.0562, 0.9395], ["O", "1a", 0.7165, 0.4556, 0.2483], ["O", "1a", 0.7084, 0.6231, 0.8981], ["O", "1a", 0.8078, 0.0145, 0.2203], ["O", "1a", 0.8095, 0.8597, 0.5361], ["O", "1a", 0.9042, 0.2719, 0.8514], ["O", "1a", 0.9103, 0.41, 0.5064]], "relaxed_in": "r²SCAN+U (U = 1 eV on V)", "starting_structure": "a calculated one from the Alexandria database"}, "ground_state": {"method": "r²SCAN+U", "program": "dft", "energy_above_hull_meV_per_atom": 48, "magnetic_order": "ferromagnetic", "kind_of_order_is_decided_in_this_method": false}, "notes_on_the_results": {"notes": ["Electrons: 15.1 mₑ at 5° from c, 19.2 at 12° from the normal to the ac plane and 67 at 12° from a, with a harmonic mean of 22.5. Their density-of-states mass, that of one band with both spins which would hold as many carriers as all their valleys do, is 7.72 mₑ. At the edge's own wavevector, the next band of its spin lies 0.74 eV higher. Among the states within 0.1 eV of the edge, that vertical distance falls to about 0.63 eV. The other spin's edge lies about 0.82 eV higher.", "Holes: 36.4 mₑ at 6° from b, 120 at 9° from the normal to the ab plane and 220 at 4° from the normal to the bc plane, with a harmonic mean of 74. Their density-of-states mass, that of one band with both spins which would hold as many carriers as all their valleys do, is 13.3 mₑ. At the edge's own wavevector, the next band of its spin lies 0.99 eV lower. Among the states within 0.1 eV of the edge, that vertical distance falls to about 0.82 eV. The other spin's edge lies about 0.86 eV lower.", "The gap of these bands, 1.51 eV, is well under HSE06's, 3.19, but HSE06 can overstate the gaps of such compounds, so either may be the nearer.", "The remaining notes are on the crystal's structure and ground state.", "The magnetic order is undecided, since the lowest states are too close to rank with confidence."], "on_the_method": {"known_error": "We have no test on magnets or on bands as narrow as its electrons' and holes', whose masses depend strongly on the functional and the U, and whose real carriers often hop as small polarons."}}, "run_times": {"this_property": ["r²SCAN+U single point with band energies, 5 runs (30 atoms, 120 k-points, spin-polarised): from 72 s (bands at 1 k-point) to 4.2 min (bands at 320 k-points) on 16 vCPUs (AMD EPYC), summing to 13 min.", "BoltzTraP2, band interpolation and Boltzmann transport (30 atoms, 2 bands, 105 irreducible k-points): 4 s on 4 vCPUs (AMD EPYC).", "Together these used 3.3 vCPU-hours."]}}